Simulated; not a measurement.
{"formula": "Rb4SiO4", "space_group": "P-1", "property": "refractive index and optical absorption", "method": {"name": "r²SCAN by independent particles, moved to HSE06's gap, without excitons, local fields, phonons or spin–orbit coupling", "program": "dft", "known_error": "In our tests on 54 crystals with direct gaps over 1.2 eV, it missed the refractive index measured below the gap by 3% on average, while Abbe numbers were about a quarter too high, and absorption near the edge was often only half the measured."}, "notes": ["The remaining notes are on the crystal's structure and ground state.", "The gap in r²SCAN is typically 20 to 30% too narrow, by our tests."], "values": {"refractive_index_at_long_wavelengths": 1.62, "electronic_permittivity": 2.63, "refractive_index_at_589_nm": 1.64, "birefringence_at_long_wavelengths": 0.008, "birefringence_at_589_nm": 0.008, "abbe_number": 47, "onset_of_direct_absorption_at_1_per_μm_eV": 5.21, "onset_above_band_gap_eV": 1.03, "onset_of_direct_absorption_at_10_per_μm_eV": 5.63, "direct_absorption_at_589_nm_per_μm": 0, "efficiency_of_an_ideal_solar_cell_0.5_μm_thick_by_direct_absorption_percent": 0.0}, "structure": {"cell": {"a": 6.716, "b": 6.815, "c": 9.287, "alpha": 82.98, "beta": 73.89, "gamma": 61.92}, "sites": [["Rb", "2i", -0.0026, 0.2333, 0.0562], ["Rb", "2i", 0.1451, 0.299, 0.6352], ["Rb", "2i", 0.2471, 0.7867, 0.5433], ["Rb", "2i", 0.4281, 0.7447, 0.1363], ["Si", "2i", 0.3654, 0.2694, 0.2475], ["O", "2i", 0.2145, 0.1362, 0.3355], ["O", "2i", 0.2357, 0.4322, 0.1194], ["O", "2i", 0.3548, 0.4375, 0.3674], ["O", "2i", 0.3613, 0.9092, 0.8295]], "relaxed_in": "r²SCAN", "starting_structure": "a calculated one from the Materials Project"}, "ground_state": {"method": "r²SCAN", "program": "dft", "energy_above_hull_meV_per_atom": 0, "magnetic_order": "none"}, "notes_on_the_results": {"notes": ["Every transition is moved up by 0.93 eV, which makes the least direct gap 4.24 eV, as in HSE06. The band gap in HSE06 is 4.18 eV, and without phonons nothing is absorbed between the two.", "The transition across r²SCAN's least direct gap, at Γ, is forbidden or nearly so: its Kane energy 2|p|²/m is under 0.01 eV. The first transition at that point whose mean Kane energy is 1 eV or more lies 0.95 eV higher.", "Direct absorption that is under 1 per μm, but can still matter in a thick piece, begins at the least direct gap of 4.24 eV.", "Some polarisation reaches 1 per μm at 5.18 eV, and at 5.31 eV all of them do, a spread of 0.13 eV. The first polarisation lies at 24° from c and the last at 57° from a, 87° apart.", "Up to 11 eV, the mean ε₂, smoothed by 0.1 eV, has peaks of 2.0 at 8.6 eV and 2.0 at 9.6 eV.", "The onsets share the error of HSE06's gap. In our tests on crystals other than halides to which it gave 4 to 6 eV, HSE06 missed 14 measured band gaps by 0.4 eV on average, nearly always too narrow, and 28 edges of absorption by as much, either way."]}, "run_times": {"this_property": ["HSE06 single point with band energies (18 atoms, 18 k-points, bands at 6 k-points): 13 s on 16 vCPUs (Intel Xeon).", "r²SCAN single point with independent-particle optics (18 atoms, 60 k-points, 134 bands, k·p interpolation between the k-points): 31 s on 16 vCPUs (Intel Xeon).", "r²SCAN single point with independent-particle optics (18 atoms, 60 k-points, 1 k-point for the optics, 33 empty bands): 11 s on 16 vCPUs (Intel Xeon).", "Together these used 15 vCPU-minutes."]}}